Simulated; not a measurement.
{"formula": "Cd2Nb2O7", "space_group": "Fd-3m", "property": "infrared spectrum", "method": {"name": "r²SCAN, from the harmonic vibrations at Γ and the Born charges", "program": "dft", "known_error": "In our tests of r²SCAN on 200 measured infrared and Raman lines of 41 crystals, half of the frequencies were within 1.6% and nine in ten within 7%, soft ones worst, but no intensity was compared with a measurement."}, "notes": ["By symmetry, the optical modes are A1g + Eg + 4T2g, seen in Raman spectra alone; 7T1u, seen in infrared spectra alone; and 3A2u + 3Eu + 2T1g + 4T2u, seen in neither.", "Only a few kinds of bond are examined in naming a mode's motion, so it may also stretch others.", "The lines are at their harmonic, transverse frequencies, and a negative one is imaginary. Stability away from Γ wasn't calculated. Intensities are areas, averaged over directions and for a mole of the formula as it's written. A relative one has the largest as 100, and is null where symmetry forbids the line. Only the main shares of the kinetic energy are given.", "The remaining notes are on the crystal's structure and ground state.", "The gap in r²SCAN is typically 20 to 30% too narrow, by our tests."], "caution": "Some of these results are doubtful; see the notes after them.", "structure": {"origin_choice": 2, "cell": {"a": 10.389}, "sites": [["Cd", "16c", 0, 0, 0], ["Nb", "16d", 0.5, 0.5, 0.5], ["O", "8a", 0.125, 0.125, 0.125], ["O", "48f", 0.4317, 0.125, 0.125]], "relaxed_in": "r²SCAN", "starting_structure": "a measured one from the Crystallography Open Database"}, "values": {"infrared_active_lines": 7, "strongest_line_cm-1": null, "as_calculated_for_the_unstable_structure": {"strongest_line_cm-1": null, "its_intensity_km_per_mol": null, "total_intensity_km_per_mol": 22960, "highest_polar_longitudinal_frequency_cm-1": 750, "lines": [{"frequency_cm-1": -104, "symmetry": "T1u", "relative_intensity": 100, "raman_active": false, "kinetic_energy": "O 51%, Nb 42%", "motion": "stretches Nb–O"}, {"frequency_cm-1": -62, "symmetry": "T2u", "relative_intensity": null, "raman_active": false, "kinetic_energy": "Nb 89%"}, {"frequency_cm-1": 62, "symmetry": "T2u", "relative_intensity": null, "raman_active": false, "kinetic_energy": "Cd 88%"}, {"frequency_cm-1": 67, "symmetry": "Eu", "relative_intensity": null, "raman_active": false, "kinetic_energy": "Cd 97%"}, {"frequency_cm-1": 69, "symmetry": "T1u", "relative_intensity": 1, "raman_active": false, "kinetic_energy": "Cd 53%, Nb 32%"}, {"frequency_cm-1": 117, "symmetry": "T1u", "relative_intensity": 5, "raman_active": false, "kinetic_energy": "Cd 85%"}, {"frequency_cm-1": 144, "symmetry": "Eu", "relative_intensity": null, "raman_active": false, "kinetic_energy": "O 60%, Nb 40%"}, {"frequency_cm-1": 194, "symmetry": "A2u", "relative_intensity": null, "raman_active": false, "kinetic_energy": "Cd 97%"}, {"frequency_cm-1": 199, "symmetry": "T2u", "relative_intensity": null, "raman_active": false, "kinetic_energy": "O 98%"}, {"frequency_cm-1": 206, "symmetry": "T1g", "relative_intensity": null, "raman_active": false, "kinetic_energy": "O 100%"}, {"frequency_cm-1": 212, "symmetry": "T1u", "relative_intensity": 0, "raman_active": false, "kinetic_energy": "O 95%"}, {"frequency_cm-1": 276, "symmetry": "T2g", "relative_intensity": null, "raman_active": true, "kinetic_energy": "O 100%"}, {"frequency_cm-1": 306, "symmetry": "A2u", "relative_intensity": null, "raman_active": false, "kinetic_energy": "O 68%, Nb 30%"}, {"frequency_cm-1": 311, "symmetry": "Eg", "relative_intensity": null, "raman_active": true, "kinetic_energy": "O 100%"}, {"frequency_cm-1": 333, "symmetry": "T2g", "relative_intensity": null, "raman_active": true, "kinetic_energy": "O 100%"}, {"frequency_cm-1": 352, "symmetry": "T1u", "relative_intensity": 51, "raman_active": false, "kinetic_energy": "Nb 55%, O 41%"}, {"frequency_cm-1": 385, "symmetry": "A2u", "relative_intensity": null, "raman_active": false, "kinetic_energy": "Nb 70%, O 29%"}, {"frequency_cm-1": 394, "symmetry": "T1u", "relative_intensity": 12, "raman_active": false, "kinetic_energy": "O 85%"}, {"frequency_cm-1": 449, "symmetry": "T2g", "relative_intensity": null, "raman_active": true, "kinetic_energy": "O 100%"}, {"frequency_cm-1": 454, "symmetry": "Eu", "relative_intensity": null, "raman_active": false, "kinetic_energy": "Nb 59%, O 38%", "motion": "stretches Nb–O"}, {"frequency_cm-1": 494, "symmetry": "A1g", "relative_intensity": null, "raman_active": true, "kinetic_energy": "O 100%"}, {"frequency_cm-1": 519, "symmetry": "T1u", "relative_intensity": 21, "raman_active": false, "kinetic_energy": "O 83%, Nb 16%", "motion": "stretches Nb–O"}, {"frequency_cm-1": 560, "symmetry": "T2u", "relative_intensity": null, "raman_active": false, "kinetic_energy": "O 99%", "motion": "stretches Nb–O"}, {"frequency_cm-1": 610, "symmetry": "T1g", "relative_intensity": null, "raman_active": false, "kinetic_energy": "O 100%", "motion": "stretches Nb–O"}, {"frequency_cm-1": 889, "symmetry": "T2g", "relative_intensity": null, "raman_active": true, "kinetic_energy": "O 100%", "motion": "stretches Nb–O"}]}}, "ground_state": {"method": "r²SCAN", "program": "dft", "energy_above_hull_meV_per_atom": 13, "magnetic_order": "none"}, "notes_on_the_results": {"notes": ["The mode at 104i cm⁻¹ would give the strongest line if its frequency were real. No line or strength counts as a value, since the structure is unstable.", "The Born charges, as means over directions and each element's atoms, are 2.55 for Cd, 8.52 for Nb and −3.16 for O. A line's dipole needn't follow from the mean Born charges, since their principal values run from −6.32 to −1.50 for O.", "An imaginary frequency means that in r²SCAN the crystal would distort along that vibration. Moving the atoms along the vibration at 104i cm⁻¹ would lower the space group to I4_1md, R3m or Ima2, or further, depending on how its components are combined."]}, "run_times": {"this_property": ["r²SCAN DFPT Γ-point phonons, permittivity and Born charges with their ground state (22 atoms, 3×3×3 k-mesh, further k-points of its own for the field's response): 54 s on 4 vCPUs (Intel Xeon 6975P-C)."]}}